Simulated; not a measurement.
{"formula": "Cu2VSe4", "space_group": "P-42m", "property": "Bader charges", "method": {"name": "r²SCAN+rVV10, with Bader's analysis of the density", "program": "our DFT code", "known_error": "In our tests on over 100 crystals, our DFT code's and VASP's mean charges of an element differed by 0.01 e in the median, and by about 0.3 e at most, in perchlorates, where our DFT code's match a calculation with all the electrons."}, "notes": ["A Bader charge is not an oxidation state: in a salt it's usually smaller, and in an alloy it also counts how the atoms share the space.", "Our own script averages the atoms' charges, and gives any maximum of the density on a bond between two like atoms of a non-metal or metalloid to those atoms.", "Electrons between the atoms, as in an electride, count as an atom's unless the density has a maximum there."], "values": {"mean_charges_e": {"Cu": 0.4, "V": 1.38, "Se": -0.55}, "mean_basin_volumes_Å3": {"Cu": 14.3, "V": 10.1, "Se": 30.6}}, "structure": {"cell": {"a": 5.505, "c": 5.314}, "sites": [["Cu", "2e", 0.5, 0, 0], ["V", "1a", 0, 0, 0], ["Se", "4n", 0.2374, 0.2374, 0.2568]], "relaxed_in": "r²SCAN+rVV10", "starting_structure": "a calculated one from the Alexandria database"}, "ground_state": {"method": "r²SCAN+rVV10", "program": "our DFT code", "energy_above_hull_meV_per_atom": 81, "magnetic_order": "none"}, "run_times": {"this_property": ["Our DFT code, r²SCAN+rVV10 single point with Bader charges (7 atoms, 588 k-points): 37 s on 4 vCPUs (AMD EPYC)."]}}